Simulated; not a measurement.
{"formula": "Tl2U3HfO12", "space_group": "R-3m", "property": "spin–orbit splittings at the band edges", "method": {"name": "r²SCAN with spin–orbit coupling", "program": "dft", "known_error": "In our tests on 11 semiconductors with no atom heavier than tellurium, r²SCAN's split-off energies were typically 5% under the measured ones (in Carrier and Wei, arXiv:cond-mat/0403409), while its gaps are usually too narrow, and its spin splittings have had only one test against measurement (Sakano et al., arXiv:1205.3005)."}, "notes": ["The bands, and so the gap, were made self-consistent with spin–orbit coupling, with no atom moved.", "The crystal has an inversion, which with time reversal keeps every level twofold, so no band's spins are split.", "Coordinates of k are in the reciprocal axes of the conventional cell.", "The remaining notes are on the crystal's structure and ground state.", "Where empty 5f levels set the gap, that in r²SCAN can be far narrower than a hybrid functional's, and we haven't tested it against measurement.", "With spin–orbit coupling a gap in r²SCAN is usually too narrow, so it needn't be nearer the real one than the gap without."], "values": {"r²SCAN_gap_without_the_coupling_eV": 2.08, "r²SCAN_gap_with_the_coupling_eV": 1.57, "valence_top_at": "Γ", "conduction_bottom_at": "zone-boundary point k = (0, 0, 1.5)", "valence_spin_splitting_meV": 0, "valence_spin_splitting_coefficient_α_eV_Å": 0, "conduction_spin_splitting_meV": 0, "conduction_spin_splitting_coefficient_α_eV_Å": 0}, "structure": {"cell": {"a": 7.957, "c": 18.534}, "sites": [["Tl", "6c", 0, 0, 0.3277], ["U", "9d", 0.5, 0, 0.5], ["Hf", "3a", 0, 0, 0], ["O", "18h", 0.121, 0.879, 0.1944], ["O", "18h", 0.1241, 0.8759, 0.9366]], "relaxed_in": "r²SCAN", "starting_structure": "a calculated one from the Alexandria database"}, "ground_state": {"method": "r²SCAN", "program": "dft", "energy_above_hull_meV_per_atom": 55, "magnetic_order": "none"}, "notes_on_the_results": {"notes": ["Without the coupling, the conduction edge at the zone-boundary point k = (0, 0, 1.5) has three levels within 191 meV. With it, the second pair of levels there lies 255 meV higher than the first, and the third 332 meV higher. The closest fit to one threefold level has a split-off energy of 234 meV. That doesn't count as a value, since they may be unrelated f levels of U.", "Without the coupling, the valence edge isn't a threefold level that lies clear of the other bands, so it gets no split-off energy."]}, "run_times": {"this_property": ["r²SCAN+SOC single point with band energies (18 atoms, 3×3×3 k-mesh, with a search for the band edges over many further k-points): 14 s on 16 vCPUs (Intel Xeon)."]}}